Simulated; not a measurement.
{"material": "amorphous In₆₈Sn₁₄Ga₁₂Zn₆ oxide", "family": "amorphous oxide semiconductors", "design": {"base": "In", "second": "Ga", "second_percent": 12, "third": "Sn", "third_percent": 14, "fourth": "Zn", "fourth_percent": 6}, "nominal_atomic_percent": {"Ga": 4.72, "In": 26.77, "O": 60.63, "Sn": 5.51, "Zn": 2.36}, "method": "One cell of this glass, which learned potentials quenched from the melt and DFT then relaxed. One cell's values scatter about the glass's. Springs kept the hot anions from pairing. So fast a quench leaves more disorder than a real glass has, and the composition may really crystallise or unmix. VASP then calculated the cells in r²SCAN+rVV10 at one k-point, without spin. A cell counts as relaxed if no force is over 0.15 eV/Å. A learned potential proposes how the ions follow a strain or a field, and directions in which it slides are pinned. That can leave one cell's modulus a fifth too high. The moduli are Voigt's averages, an upper bound. Neighbours are counted within 1.32 times the cation's usual distance to its three nearest anions, and their means are over the cations. The mean bond length averages each kind of bond's median. The formation energy is from the elements' crystals and molecules, whose runs had their own cutoff and k-meshes, with no correction. The electrons' responses are plain r²SCAN's. ε∞ is from our DFT code, by perturbation theory on a 3×3×3 mesh, with the cells as VASP had relaxed them. The ions' part of κ is VASP's, with Born charges from a finite field at one k-point. The spectrum is VASP's, of independent electrons on a 3×3×3 mesh, with the empty bands raised by HSE06's shift. Tauc's line is fitted where α is 30,000 to 200,000 per cm, and no gap is given where it ends well below the cells' lowest transitions. The index is at 633 nm, from our DFT code's ε∞, with that spectrum's dispersion.", "check_against_measurements": {"summary": "Against measurements on dense films and bulk glasses of oxides and oxynitrides, this method's mean error, and its root-mean-square error in a change, were: density 1% low and 5% (45 cases); Young's modulus 18% low and 21% (29 cases); index 1% high and 3% (34 cases); dielectric constant κ 3% low and 37% (76 cases); Tauc gap 13% low and 23% (31 cases, and 1 with no value). Over amorphous materials of all sorts, they were 1% high and 2% for 50 bond lengths, and 1% high and 13% for 53 coordination numbers. No formation energy or thermal conductivity was compared. Those cases had ε∞ from VASP's finite field at one k-point, so the index and κ with our DFT code's ε∞ haven't been compared with measurements.", "properties": {"density": {"bar": "met", "least_change_taken_as_resolved": "12%"}, "Young's modulus": {"bar": "missed, with an error in a change of 21% (23% among films), against a bar of 11% and 64% for predicting no change", "least_change_taken_as_resolved": "26%"}, "refractive index": {"bar": "missed, with an error in a change of 4.1% among films, against a bar of 3.5% and 19% for predicting no change", "least_change_taken_as_resolved": "7%"}, "dielectric constant κ": {"bar": "missed, with an error in a change of 37% (45% among films), against a bar of 15% and 90% for predicting no change", "least_change_taken_as_resolved": "57%"}, "mean bond length": {"bar": "missed, with an error in a change of 2.7% among films, against a bar of 2% and 22% for predicting no change", "least_change_taken_as_resolved": "4%"}, "mean coordination number": {"bar": "missed, with an error in a change of 13% (15% among films), against a bar of 10% and 69% for predicting no change", "least_change_taken_as_resolved": "17%"}}}, "atoms_in_the_cell": {"Ga": 5, "In": 27, "O": 62, "Sn": 6, "Zn": 2}, "density_g_per_cm3": 6.756, "youngs_modulus_gpa": 127.57, "mean_coordination": 5.65, "mean_bond_length_angstrom": 2.127, "formation_energy_ev_per_atom": -1.81, "static_dielectric_constant": 15.829, "refractive_index": 2.171, "bulk_modulus_gpa": 121.206, "shear_modulus_gpa": 48.155, "electronic_dielectric_constant": 4.439, "hse06_gap_between_levels_at_gamma_ev": 2.195, "failures": [], "structure_from_the_learned_potential": {"cubic_cell_side_angstrom": 10.951, "positions_angstrom": {"Ga": [[6.345, 3.449, 4.764], [8.979, 4.372, 2.599], [2.664, 5.435, 8.682], [7.472, 9.296, 7.722], [2.3, 10.926, 5.84]], "In": [[3.903, 1.369, 3.612], [5.135, 3.336, 8.811], [7.163, 6.132, 6.769], [10.628, 4.605, 10.546], [2.342, 6.799, 0.125], [8.046, 0.716, 5.145], [0.286, 2.451, 4.122], [6.423, 2.633, 1.538], [4.96, 8.852, 5.584], [2.343, 10.268, 1.325], [1.972, 1.717, 8.938], [2.939, 3.114, 0.816], [5.125, 0.206, 10.256], [10.58, 9.862, 6.838], [10.838, 1.756, 0.808], [5.341, 0.788, 6.92], [2.308, 9.138, 8.487], [4.451, 8.158, 2.354], [5.292, 5.499, 0.571], [10.34, 6.853, 8.141], [1.877, 8.133, 4.759], [10.849, 9.784, 10.49], [8.233, 1.065, 9.441], [5.087, 7.981, 9.227], [10.035, 3.383, 7.152], [10.369, 7.493, 1.794], [7.936, 7.692, 10.364]], "O": [[1.226, 3.217, 7.455], [9.276, 8.4, 3.287], [0.522, 6.927, 3.675], [9.311, 10.111, 5.277], [6.373, 3.774, 10.677], [9.145, 5.758, 9.734], [4.321, 7.413, 0.399], [1.444, 0.139, 7.525], [9.538, 5.348, 6.768], [6.589, 10.203, 6.305], [5.864, 1.15, 2.983], [3.751, 2.008, 7.426], [8.393, 7.691, 7.928], [0.164, 7.737, 6.249], [6.761, 9.362, 9.492], [4.68, 3.86, 1.909], [6.053, 8.988, 3.626], [5.859, 7.805, 7.183], [4.419, 3.189, 4.606], [6.728, 2.075, 5.864], [5.748, 6.361, 2.584], [3.93, 7.284, 4.559], [1.934, 8.812, 10.742], [1.48, 3.341, 2.405], [8.018, 6.763, 4.937], [3.359, 4.908, 10.429], [1.091, 3.042, 10.524], [5.878, 5.163, 5.171], [9.854, 8.038, 10.827], [9.775, 2.058, 5.579], [2.831, 9.196, 3.044], [9.534, 3.455, 1.08], [6.857, 0.858, 0.43], [4.119, 0.07, 5.268], [6.23, 1.387, 8.747], [0.933, 5.775, 9.174], [3.173, 7.212, 8.803], [8.641, 6.096, 2.057], [2.086, 1.797, 5.029], [9.211, 2.927, 9.018], [2.893, 9.087, 6.386], [1.345, 0.429, 10.596], [9.543, 0.403, 10.871], [4.187, 10.013, 8.793], [10.861, 1.029, 2.753], [0.896, 10.122, 4.848], [6.698, 4.395, 7.849], [10.404, 4.414, 3.823], [0.649, 5.89, 1.094], [8.824, 10.638, 7.944], [7.449, 3.497, 3.215], [2.954, 1.225, 1.843], [3.029, 5.955, 2.374], [8.297, 0.14, 3.075], [6.367, 6.442, 9.956], [0.27, 9.525, 1.807], [3.756, 4.599, 7.531], [0.225, 8.875, 8.595], [4.803, 10.08, 1.13], [7.271, 8.566, 1.367], [3.848, 2.052, 10.098], [2.395, 4.854, 4.821]], "Sn": [[1.266, 5.195, 3.032], [10.17, 10.201, 3.424], [6.672, 10.433, 2.044], [7.472, 7.444, 3.136], [4.316, 5.376, 3.885], [2.862, 3.367, 6.166]], "Zn": [[9.941, 6.655, 5.122], [7.803, 4.444, 9.424]]}}, "structure_relaxed_by_dft": {"cubic_cell_side_angstrom": 10.91, "positions_angstrom": {"Ga": [[6.325, 3.435, 4.802], [8.94, 4.362, 2.604], [2.656, 5.411, 8.621], [7.463, 9.281, 7.694], [2.288, 10.887, 5.816]], "In": [[3.881, 1.362, 3.599], [5.111, 3.327, 8.79], [7.141, 6.111, 6.744], [10.566, 4.562, 10.492], [2.321, 6.766, 0.097], [7.988, 0.704, 5.118], [0.276, 2.45, 4.125], [6.414, 2.627, 1.562], [4.942, 8.81, 5.558], [2.33, 10.228, 1.319], [1.963, 1.721, 8.901], [2.931, 3.11, 0.815], [5.096, 0.217, 10.231], [10.531, 9.82, 6.8], [10.811, 1.739, 0.816], [5.296, 0.753, 6.934], [2.298, 9.12, 8.45], [4.423, 8.13, 2.336], [5.276, 5.483, 0.56], [10.306, 6.824, 8.109], [1.868, 8.088, 4.747], [10.796, 9.755, 10.428], [8.195, 1.08, 9.426], [5.068, 7.957, 9.182], [9.977, 3.359, 7.134], [10.344, 7.466, 1.77], [7.903, 7.654, 10.33]], "O": [[1.212, 3.223, 7.408], [9.233, 8.378, 3.241], [0.516, 6.911, 3.638], [9.244, 10.044, 5.254], [6.359, 3.755, 10.66], [9.11, 5.748, 9.693], [4.304, 7.391, 0.373], [1.423, 0.148, 7.501], [9.479, 5.318, 6.744], [6.571, 10.164, 6.278], [5.851, 1.14, 2.999], [3.706, 1.994, 7.404], [8.371, 7.673, 7.89], [0.188, 7.674, 6.219], [6.737, 9.337, 9.464], [4.661, 3.857, 1.94], [6.035, 8.957, 3.615], [5.826, 7.764, 7.154], [4.403, 3.17, 4.614], [6.694, 2.052, 5.897], [5.736, 6.336, 2.56], [3.913, 7.243, 4.53], [1.927, 8.779, 10.687], [1.476, 3.32, 2.402], [7.999, 6.733, 4.912], [3.378, 4.872, 10.361], [1.098, 3.035, 10.48], [5.857, 5.165, 5.155], [9.825, 8.001, 10.77], [9.717, 2.033, 5.564], [2.815, 9.177, 3.053], [9.494, 3.425, 1.097], [6.83, 0.858, 0.444], [4.113, 0.065, 5.249], [6.208, 1.39, 8.73], [0.932, 5.75, 9.149], [3.158, 7.194, 8.753], [8.598, 6.074, 2.019], [2.073, 1.788, 5.004], [9.212, 2.927, 9.027], [2.886, 9.047, 6.363], [1.341, 0.428, 10.541], [9.496, 0.4, 10.848], [4.185, 10.013, 8.719], [10.839, 1.026, 2.756], [0.875, 10.08, 4.835], [6.669, 4.357, 7.806], [10.365, 4.423, 3.835], [0.64, 5.84, 1.076], [8.814, 10.627, 7.928], [7.429, 3.478, 3.246], [2.956, 1.223, 1.819], [3.017, 5.951, 2.333], [8.277, 0.153, 3.047], [6.345, 6.398, 9.887], [0.275, 9.497, 1.786], [3.761, 4.587, 7.47], [0.219, 8.834, 8.548], [4.769, 10.041, 1.131], [7.233, 8.532, 1.348], [3.84, 2.048, 10.071], [2.386, 4.845, 4.782]], "Sn": [[1.264, 5.179, 3.009], [10.136, 10.162, 3.413], [6.644, 10.391, 2.041], [7.446, 7.416, 3.122], [4.314, 5.341, 3.843], [2.85, 3.357, 6.129]], "Zn": [[9.92, 6.573, 5.096], [7.753, 4.453, 9.395]]}}, "run_times": ["r²SCAN response to a field in our DFT code, 4 runs (97 to 102 atoms): 30 to 40 s each on one H100."]}